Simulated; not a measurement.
{"formula": "Ca2HfTaAs4", "space_group": "P2/m", "property": "orbital make-up of the electronic states", "method": {"name": "r²SCAN, with Löwdin's projections of the states", "program": "our DFT code", "known_error": "In our tests on 61 crystals, our DFT code and VASP agreed within 0.05 eV on a centre and 1 point on a share nine times in ten, but another choice of orbitals often changes a share by 10 to 60% of itself, and typically moves a centre by 0.1 eV, or by 0.3 for an early metal's d and 0.7 for a metal's p."}, "notes": ["Our DFT code projects the states on free atoms' orbitals, made orthogonal by Löwdin's method, and our own script averages over energy, so counts and shares are approximate.", "A shell's centre is the mean energy of the middle 80% of its filled states, over all its element's atoms, and its marks are the means around their 10% and 90% points. Its count includes its share of the bonds, so a formally empty shell has one too.", "Energies are from the Fermi level, and states are counted down to −17 eV. A shell may have gaps between its marks, so its centre is a mean and needn't be a level. Weight in a distant band can pull a mark far out, and the centre too.", "Densities of states are of both spins, and are converged to about 5%, except beside narrow peaks and in dips. Those at the Fermi level are averaged over about 0.1 eV, so beside a steep edge they take in its tail.", "The rest of the states lies in shells that aren't named, such as most elements' outer s, or in no orbital, as between the atoms. Most metals' empty p shells aren't projected on, so their neighbours' counts and shares take in part of that weight.", "The empty d shell of Ca is projected on for the shares, and not for the counts.", "The d shell of Ca is wide enough to take in part of the neighbours' states, so its weight at the Fermi level can be too high.", "These states are calculated without spin–orbit coupling, which would split Hf 5d and Ta 5d."], "structure": {"cell": {"a": 6.695, "b": 3.857, "c": 7.127, "beta": 108.11}, "sites": [["Ca", "1a", 0, 0, 0], ["Ca", "1e", 0.5, 0.5, 0], ["Hf", "1f", 0, 0.5, 0.5], ["Ta", "1g", 0.5, 0, 0.5], ["As", "2m", 0.2466, 0, 0.7233], ["As", "2n", 0.2652, 0.5, 0.2792]], "relaxed_in": "r²SCAN", "starting_structure": "a calculated one from the Alexandria database"}, "values": {"filled_shells": {"Hf 5d": {"electrons_per_atom": 2.9, "centre_eV": null, "lower_mark_eV": null, "upper_mark_eV": -1.2}, "Ta 5d": {"electrons_per_atom": 3.8, "centre_eV": -3.23, "lower_mark_eV": null, "upper_mark_eV": -0.6}, "As 4s": {"electrons_per_atom": 1.6, "centre_eV": -11.21, "lower_mark_eV": -12.0, "upper_mark_eV": -9.0}, "As 4p": {"electrons_per_atom": 4.2, "centre_eV": -3.14, "lower_mark_eV": -4.9, "upper_mark_eV": -1.5}}, "states_at_the_fermi_level_per_eV_per_atom": 0.3, "mean_states_per_eV_per_atom_in_ranges_from_the_fermi_level": {"−1.5 to 0 eV": 0.22, "−0.3 to 0 eV": 0.27, "0 to 0.3 eV": 0.4, "0 to 1.5 eV": 0.45}, "shares_at_the_fermi_level_percent": {"Ta 5d": 46, "As 4p": 20, "Hf 5d": 17, "Ca 3d": 10, "As 4s": 1, "the rest": 6}, "states_at_the_fermi_level_per_eV_per_atom_of_its_element": {"Ca 3d": 0.12, "Hf 5d": 0.42, "Ta 5d": 1.11, "As 4s": 0.006, "As 4p": 0.12}}, "ground_state": {"method": "r²SCAN", "program": "our DFT code", "energy_above_hull_meV_per_atom": 43, "magnetic_order": "none"}, "notes_on_the_results": {"notes": ["Part of Hf 5d lies far down, among the s bands, which pull its lower mark down to −9.5 eV, and can pull its centre too, which comes out at −3.57 eV, so neither is given as a value.", "Part of Ta 5d lies far down, among the s bands, which pull its lower mark down to −7.8 eV, so that isn't given as a value.", "Within 1.5 eV of the Fermi level the density of states, per eV and atom and averaged over about 0.1 eV, is highest (0.70) at +1.25 eV. It stays above half of that from +0.93 to +1.43 eV. Within 1.5 eV of the Fermi level it is lowest (0.15) at −0.50 eV."]}, "run_times": {"this_property": ["Our DFT code, r²SCAN single point with density of states, 2 runs (8 atoms, 324 k-points, 1,870-point k-mesh for the density of states): 31 to 37 s each on 16 vCPUs (AMD EPYC).", "Of these, the runs added for the analysis of the shells (methods run: r²SCAN) used 8.3 vCPU-minutes.", "Of these, the runs added for the analysis of the Fermi level (methods run: r²SCAN) used 9.9 vCPU-minutes.", "A calculation may also rest on runs that weren't added for it."]}}